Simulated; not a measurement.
{"formula": "La3Ir2Ge4", "space_group": "C2/m", "property": "relaxed structure and formation energy", "method": {"name": "r²SCAN", "program": "dft", "known_error": "On alloys and other crystals with few anions or none in our tests, it missed measured formation enthalpies by 0.05 eV per atom and volumes by 1.5% on average. Its competing phases and elements may have used any of our builds. Put on one zero, their energies agreed within 0.13 meV per atom in nine of ten, but about one magnetic run in fifty ended in another state."}, "notes": ["A learned potential took the relaxation's first steps, and DFT finished it. No distortion of lower symmetry was looked for, except any that an order of spins or orbitals brings, so the crystal may be unstable against one.", "The values with spin–orbit coupling rest on a further run, with no atom moved. All the others leave it out.", "The hull is built from a list of measured and predicted phases of these elements, in the same method. Most of those were relaxed by a learned potential and then loosely by DFT, which in a few left the potential's cell as it was.", "In our tests the cohesive energies of 22 transition metals missed by 0.4 eV per atom on average, and a compound carries its elements' errors in proportion.", "The states at the Fermi level are averaged over about 0.1 eV.", "A label such as La1 counts that element's sites, in the structure's order.", "The formation energy is relative to double hcp La, fcc Ir and diamond Ge."], "values": {"formation_energy_eV_per_atom": -0.905, "energy_above_hull_meV_per_atom": 34, "cohesive_energy_eV_per_atom": 5.52, "band_gap_eV": 0.0, "states_at_fermi_level_per_eV_per_atom": 0.4, "unenhanced_sommerfeld_coefficient_mJ_per_K2_per_mol_of_atoms": 0.95, "density_g_per_cm3": 9.01, "volume_Å3_per_atom": 22.36, "magnetic_order": "none", "formation_energy_with_spin_orbit_eV_per_atom": -0.9, "band_gap_with_spin_orbit_eV": 0.0, "states_at_fermi_level_with_spin_orbit_per_eV_per_atom": 0.41, "dimensions_of_bonding": 3, "is_polar": false, "nearest_neighbours_Å": {"Ir–Ge": 2.46, "La–Ge": 3.08}, "neighbours": {"La1": "8 Ge (2 at 3.14, 4 at 3.18 and 2 at 3.63 Å), 4 Ir at 3.84 Å and 4 La at 3.96 Å", "La2": "8 Ge at 3.08 to 3.55 Å, 4 Ir (2 at 3.22, 1 at 3.24 and 1 at 3.49 Å) and 3 La (1 at 3.41 and 2 at 3.96 Å)", "Ir": "4 Ge (2 at 2.46 and 2 at 2.49 Å), 2 Ir at 3.10 Å and 4 La (2 at 3.22, 1 at 3.24 and 1 at 3.49 Å)", "Ge1": "3 Ir (2 at 2.46 and 1 at 2.49 Å), 6 La at 3.14 to 3.55 Å and 1 Ge at 3.54 Å", "Ge2": "1 Ir at 2.49 Å, 2 Ge at 2.83 Å and 6 La (5 at 3.08 to 3.18 and 1 at 3.63 Å)"}, "lowest_mixture_of_other_formulas": [{"formula": "La2IrGe3", "space_group": "P6/mmm", "share_of_atoms": 0.667, "formation_energy_eV_per_atom": -0.936, "structure_is_by_analogy": true}, {"formula": "LaIrGe", "space_group": "P2_13", "share_of_atoms": 0.333, "formation_energy_eV_per_atom": -0.943, "structure_is_by_analogy": true}], "energy_above_that_mixture_meV_per_atom": 34}, "structure": {"cell": {"a": 11.626, "b": 4.338, "c": 8.473, "beta": 109.66}, "sites": [["La", "2a", 0, 0, 0], ["La", "4i", 0.3869, 0, 0.3099], ["Ir", "4i", 0.3017, 0, 0.6362], ["Ge", "4i", 0.1073, 0, 0.3929], ["Ge", "4i", 0.2886, 0, 0.9234]], "relaxed_in": "r²SCAN", "before_relaxation": {"source": "a calculated one from the Alexandria database", "space_group": "C2/m", "cell": {"a": 11.57, "b": 4.368, "c": 8.513, "beta": 109.43}, "sites": [["La", "2a", 0, 0, 0], ["La", "4i", 0.385, 0, 0.3081], ["Ir", "4i", 0.3032, 0, 0.6355], ["Ge", "4i", 0.104, 0, 0.3938], ["Ge", "4i", 0.2885, 0, 0.9234]]}}, "notes_on_the_results": {"notes": ["Another structure of this formula, one from Alexandria in space group C2/m too but with its atoms arranged differently, lies 18 meV per atom below the crystal. That structure has a formation energy of −0.922 eV per atom and 23.0 Å³ per atom, and is listed with 9 atoms in its primitive cell. On its own mesh of k-points, that structure's gap is zero in r²SCAN.", "No lower state came from starting with parallel or opposed spins."]}, "run_times": {"relaxation_and_ground_state": ["The learned potential PET-MAD, first guess at the structure, which DFT may not use (9 atoms): 11 s on 4 vCPUs (AMD EPYC).", "r²SCAN single point, 3 runs (9 atoms): from 16 s (192 k-points, light settings) to 22 s (60 k-points, spin-polarised) on 4 vCPUs (AMD EPYC), summing to 55 s.", "r²SCAN single point, 9 runs: from 9 s (9 atoms, 192 k-points, spin-polarised, light settings) to 28 s (18 atoms, 96 k-points, spin-polarised, light settings) on 16 vCPUs, summing to 2.2 min.", "r²SCAN relaxation (9 atoms, 240 k-points, 6 steps): 18 s on 16 vCPUs (AMD EPYC).", "r²SCAN single point with band energies (9 atoms, 240 k-points, bands at 314 k-points): 17 s on 16 vCPUs (AMD EPYC).", "r²SCAN single point with density of states (9 atoms, 135 k-points, 1,080-point k-mesh for the density of states): 14 s on 16 vCPUs (AMD EPYC).", "r²SCAN+SOC single point with density of states (9 atoms, 135 k-points, 1,080-point k-mesh for the density of states): 63 s on 16 vCPUs (AMD EPYC).", "Together these used 70 vCPU-minutes."]}}